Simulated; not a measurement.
{"formula": "Ba3W2O9", "space_group": "R-3c", "property": "point defect", "of": {"defect": "interstitial H"}, "method": {"name": "r²SCAN supercell at one k-point, searched from several starting structures in PBEsol, corrected for its size, and set against HSE06's band edges", "program": "VASP 6.6.1, with our DFT code for the band edges and the permittivity, and pydefect 0.10.1 for the correction", "known_error": "Hydrogen's levels were 0.07 eV from measured ones on average in eight semiconductors, though in wide gaps it came out deep where a shallow state is also seen; formation energies were 0.5 eV off for Schottky and Frenkel pairs, nearly all in halides, and a like calculation of neutral oxygen vacancies was 0.8 eV off."}, "notes": ["Charges from +1 to −1 were calculated, in a supercell of 56 atoms whose images lie 10.2 Å apart. There, at one mean-value k-point, away from Γ, VASP relaxed twelve defect structures with PBEsol, and then, with r²SCAN, the best at each charge that the defect held. A relaxation stops, often at its first step in the second functional, once it is predicted to gain under 4 meV more in the first or 8 meV in the second, and that gain is counted. One that runs out of steps may have up to 50 meV left. The size correction (after Kumagai and Oba) uses a static permittivity of 17.2 to 18.2 by axis.", "Only its likeliest places were calculated, so a lower one may have been missed. Only the nearest neighbours are listed, so longer bonds may be left out. In such a compound of W, HSE06's gap may be too wide as well as too narrow, and the levels' depths err with it. The edges' error also passes into the formation energies of charged states, and of those with a shallow or localised carrier.", "The remaining notes are on the crystal's structure and ground state.", "In a wide-gap oxide of Ti, V, Nb, Ta, Mo or W, the gap in r²SCAN is typically 0 to 15% below the measured edge of absorption, by our tests."], "structure": {"cell": {"a": 10.158, "c": 13.996}, "sites": [["Ba", "18e", 0.3291, 0, 0.25], ["W", "12c", 0, 0, 0.145], ["O", "18e", 0.8549, 0, 0.25], ["O", "36f", -0.0014, 0.1604, 0.0897]], "relaxed_in": "r²SCAN", "starting_structure": "a measured one from the Crystallography Open Database"}, "values": {"host_band_gap_eV": 5.01, "stable_charges": [1, -1], "transition_levels": [{"charges": "+1/-1", "above_valence_band_eV": 3.83, "below_conduction_band_eV": 1.18}], "formation_energy_with_fermi_level_at_valence_band_top_eV": {"+1": -2.08, "-1": 5.59}, "formation_energy_with_fermi_level_in_mid_gap_eV": 0.42, "growth_for_these_energies": {"favours_the_defect": "most", "chemical_potentials_from_elements_at_0_K_eV": {"H": -0.71}, "in_equilibrium_with": ["H₂ gas at 1000 K and 1 bar"]}}, "ground_state": {"method": "r²SCAN", "program": "our DFT code", "energy_above_hull_meV_per_atom": 0, "magnetic_order": "none"}, "notes_on_the_results": {"notes": ["Aligned by the mean electrostatic potential, HSE06's valence-band top lies 0.76 eV below r²SCAN's, and its conduction-band bottom 0.43 eV above r²SCAN's, whose gap is 3.82 eV with the supercell's settings. These values leave out spin–orbit coupling, which narrows the ground state's gap by 0.05 eV. Unless it is said below, a deep level stays put while those edges move, so its depth changes by that edge's shift.", "The level (+1/−1) takes more than one electron at once (negative U), and there the charge 0 lies 0.11 eV higher with its electron self-trapped (and its self-interaction taken out).", "At a charge of +1, it has 1 O at 0.99 Å. At a charge of −1, it has 2 W at 1.82 Å and 6 O at 2.16 Å.", "The following capture's numbers are only for information, and aren't settled, since one of its two states is never stable. At a charge of 0 the defect can capture a hole from the valence-band top, which frees 3.94 eV. The atoms then move, by 2.9 amu^½ Å in mass-weighted distance, and give 1.19 eV to phonons, so the emission peaks at 2.75 eV. Of that relaxation, 0.34 eV is the correction for the cell's size, mostly for the ions' polarisation beyond it. The motion and its forces are only those within the cell. By the forces that set off that motion, the phonons' mean energy is 62 meV, and so the Huang–Rhys factor is 19. That makes the band 0.64 eV wide at half its height in the cold, and 0.70 eV at 300 K. The two states' parabolas cross 1.6 eV up, which is the classical barrier to capture without light. Any error in HSE06's gap passes into these energies. This capture is at the level (+1/0), 3.94 eV above the valence-band top and 1.07 eV below the conduction-band bottom. That isn't among the levels above, since the state at a charge of 0 misses being stable by 0.11 eV where it comes nearest. In that state the electron traps itself. It is shared by two W, which close from 3.02 to 2.82 Å and hold 30% of its orbital each.", "With the Fermi level at the valence-band top, the formation energy is 1.86 eV at a charge of 0. By these runs that charge is never stable.", "H₂ is taken as no richer than at 1000 K and 1 bar, and all else is at 0 K. Steam and hydrogen's other gaseous compounds are counted only as solids at 0 K, so in a crystal that hydrogen reduces easily the true formation energy is higher. With the Fermi level less than 2.08 eV above the valence-band top its energy is below zero, so it would form until it had pushed the Fermi level back."]}, "run_times": {"this_property": ["Our DFT code, HSE06 single point with band energies (28 atoms, 3×3×3 k-mesh, bands at 2 k-points): 1.7 min on 16 vCPUs (AMD EPYC).", "Our DFT code, r²SCAN single point with band energies (28 atoms, 54 k-points, bands at 4 k-points): 16 s on 4 vCPUs (AMD EPYC).", "Our DFT code, r²SCAN DFPT Γ-point phonons, permittivity and Born charges with their ground state (28 atoms, 3×3×3 k-mesh, further k-points of its own for the field's response): 56 s on 16 vCPUs (AMD EPYC).", "pydefect, finite-size charge corrections, 17 runs: 2 to 3 s each on 4 vCPUs (AMD EPYC), summing to 38 s.", "Its runs, timed or not, include those on the perfect crystal, and any on an element, but not those behind its hull of competing phases."]}}